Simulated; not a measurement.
{"formula": "Cs3WCl8", "space_group": "Cmc2_1", "property": "Bader charges", "method": {"name": "r²SCAN+U+rVV10 (U = 3 eV on W), with Bader's analysis of the density", "program": "our DFT code", "known_error": "In our tests on over 100 crystals, our DFT code's and VASP's mean charges of an element differed by 0.01 e in the median, and by about 0.3 e at most, in perchlorates, where our DFT code's match a calculation with all the electrons."}, "notes": ["Sites are numbered by element in the order of the structure's list, and are given only where an element's atoms differ by 0.05 e or more.", "A Bader charge is not an oxidation state: in a salt it's usually smaller, and in an alloy it also counts how the atoms share the space.", "Our own script averages the atoms' charges, and gives any maximum of the density on a bond between two like atoms of a non-metal or metalloid to those atoms.", "The values leave out spin–orbit coupling.", "The remaining notes are on the crystal's structure and ground state.", "The magnetic orders were compared without spin–orbit coupling, which is strong on W, and can change which is lowest.", "r²SCAN+U+rVV10 can choose the wrong magnetic order, or give one to a crystal that really has none.", "A U can give moments to a compound with one d electron that really has none, as it does the metal SrVO₃, and VO₂, whose ions really pair.", "With a U, an order of the d orbitals can distort a crystal far more than it really does."], "caution": "The crystal's structure or ground state is in some doubt; see the notes after the results.", "structure": {"cell": {"a": 9.92, "b": 17.376, "c": 8.971}, "sites": [["Cs", "4a", 0, 0.1514, 0], ["Cs", "8b", 0.233, 0.0749, 0.492], ["W", "4a", 0, 0.3323, 0.5427], ["Cl", "4a", 0, 0.0025, 0.7418], ["Cl", "4a", 0, 0.2204, 0.3927], ["Cl", "4a", 0, 0.3308, 0.0547], ["Cl", "4a", 0, 0.4458, 0.688], ["Cl", "8b", 0.1645, 0.3862, 0.3871], ["Cl", "8b", 0.1665, 0.2783, 0.6936]], "relaxed_in": "r²SCAN+U+rVV10 (U = 3 eV on W)", "starting_structure": "a calculated one from the Alexandria database"}, "values": {"mean_charges_e": {"Cs": 0.87, "W": 2.38, "Cl": -0.62}, "charges_of_unlike_sites_e": {"Cl1": -0.85, "Cl2": -0.58, "Cl3": -0.77, "Cl4": -0.58, "Cl5": -0.56, "Cl6": -0.54}, "mean_basin_volumes_Å3": {"Cs": 38.1, "W": 11.7, "Cl": 32.2}}, "ground_state": {"method": "r²SCAN+U+rVV10", "program": "our DFT code", "energy_above_hull_meV_per_atom": 68, "magnetic_order": "ferromagnetic", "kind_of_order_is_decided_in_this_method": false}, "notes_on_the_results": {"notes": ["The remaining notes are on the crystal's structure and ground state.", "The crystal's relaxation began in space group P6_3mc with 24 atoms in the primitive cell, and didn't keep that symmetry.", "The magnetic order is undecided, since the lowest states are too close to rank with confidence. The spins lie 7.3 Å or more apart and hardly couple, so they would be paramagnetic at all but the lowest temperatures.", "The gap in r²SCAN+U+rVV10 may be too narrow, but a U on Mo or W can also open a gap in a crystal that is really a metal."]}, "run_times": {"this_property": ["Our DFT code, r²SCAN+U+rVV10 single point with Bader charges (24 atoms, 72 k-points, spin-polarised): 1.9 min on 16 vCPUs (Intel Xeon)."]}}